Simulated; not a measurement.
{"formula": "RbTlSO4", "space_group": "Cmcm", "property": "Bader charges", "method": {"name": "r²SCAN, with Bader's analysis of the density", "program": "our DFT code", "known_error": "In our tests on over 100 crystals, our DFT code's and VASP's mean charges of an element differed by 0.01 e in the median, and by about 0.3 e at most, in perchlorates, where our DFT code's match a calculation with all the electrons."}, "notes": ["A Bader charge is not an oxidation state: in a salt it's usually smaller, and in an alloy it also counts how the atoms share the space.", "Our own script averages the atoms' charges, and gives any maximum of the density on a bond between two like atoms of a non-metal or metalloid to those atoms.", "The values leave out spin–orbit coupling.", "The remaining notes are on the crystal's structure and ground state.", "The gap in r²SCAN is typically 20 to 30% too narrow, by our tests.", "With spin–orbit coupling a gap in r²SCAN is usually too narrow, so it needn't be nearer the real one than the gap without."], "structure": {"cell": {"a": 6.057, "b": 10.406, "c": 8.216}, "sites": [["Rb", "4c", 0, 0.3126, 0.25], ["Tl", "4a", 0, 0, 0], ["S", "4c", 0, 0.6549, 0.25], ["O", "8f", 0, 0.2635, 0.6025], ["O", "8g", 0.2003, 0.571, 0.25]], "relaxed_in": "r²SCAN", "starting_structure": "a calculated one from the Alexandria database"}, "values": {"mean_charges_e": {"Rb": 0.89, "Tl": 0.85, "S": 4.03, "O": -1.44}, "mean_basin_volumes_Å3": {"Rb": 26.0, "Tl": 30.5, "S": 3.6, "O": 17.2}}, "ground_state": {"method": "r²SCAN", "program": "our DFT code", "energy_above_hull_meV_per_atom": 30, "magnetic_order": "none"}, "run_times": {"this_property": ["Our DFT code, r²SCAN single point with Bader charges (14 atoms, 144 k-points): 37 s on 4 vCPUs (Intel Xeon)."]}}